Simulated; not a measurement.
{"formula": "Cu2ZrTeS2", "space_group": "C2/m", "property": "Seebeck coefficient against doping and temperature", "of": {"carriers": "electrons"}, "method": {"name": "Boltzmann equation at a constant relaxation time, on r²SCAN's bands with spin–orbit coupling", "program": "The DFT code and BoltzTraP2 26.3.1", "known_error": "In our tests on 18 doped crystals with gaps under 1 eV in r²SCAN, it missed 76 measured coefficients by 24 μV/K in the median, and nine in ten by under 100. Our checks add no k-points between the lines that a note describes, so a value can occasionally be off by several times what they show, above all where many bands cross near an edge, as in a supercell."}, "notes": ["The undoped values hang on the gap, and the coefficient above all on the assumption that electrons and holes have the same relaxation time.", "Each mass is that of one parabolic band with as many electrons and the same conductivity or Seebeck coefficient. Those are of the electrons alone, and count the undoped crystal's own among them.", "The values without an axis are for grains of all orientations side by side. In so low a symmetry the axes are the conductivity's principal ones, which are found anew at each doping and temperature.", "While one sign of carrier conducts, the coefficient depends on how the relaxation time changes with energy, and not on its length. The second set of values has scattering in proportion to the density of states, which in doped crystals missed measurements by more, nearly always falling short, and sometimes had the wrong sign.", "The highest power factor is sought among the dopings of 10¹⁷ to 10²¹ per cm³ that give the coefficient the carriers' own sign, and leave the Fermi level within 0.5 eV of the gap.", "Doping only moves the Fermi level in the static crystal's bands, which is crude at 10²¹ per cm³. Phonon drag and polarons are left out, and whether the crystal can be so doped or so heated isn't calculated.", "The remaining notes are on the crystal's structure and ground state.", "r²SCAN puts Cu's and Ag's filled d levels too high, so such a compound's gap is typically 0.6 to 1.1 eV too narrow, and can close."], "caution": "Some of these results are doubtful; see the notes after them.", "values": {"net_doping_per_cm3": [1e+18, 1e+19, 1e+20, 1e+21], "seebeck_coefficient_microvolt_per_K": {"300 K": [-436, -284, -117, -11], "600 K": [116, -163, -190, -40], "900 K": [111, 57, -188, -76]}, "seebeck_coefficient_with_scattering_by_density_of_states_microvolt_per_K": {"300 K": [-358, -234, -71, -6], "600 K": [222, 3, -126, -6], "900 K": [191, 173, -68, -17]}, "seebeck_coefficient_by_axis_microvolt_per_K": {"best conducting": {"300 K": [-431, -285, -119, -12], "600 K": [136, -148, -196, -36], "900 K": [120, 68, -187, -66]}, "second": {"300 K": [-474, -285, -113, -19], "600 K": [215, -330, -178, -54], "900 K": [197, 162, -222, -91]}, "third": {"300 K": [null, null, null, null], "600 K": [-306, null, null, null], "900 K": [-239, -262, null, null]}}, "conductivity_over_relaxation_time_1e18_per_ohm_m_s": {"300 K": [0.043, 0.4, 3.8, 24], "600 K": [0.5, 0.54, 3.4, 21], "900 K": [1.9, 1.8, 3.2, 19]}, "conductivity_over_relaxation_time_by_axis_1e18_per_ohm_m_s": {"best conducting": {"300 K": [0.09, 0.84, 8.0, 58], "600 K": [1.2, 1.2, 7.5, 51], "900 K": [4.5, 4.1, 7.1, 42]}, "second": {"300 K": [0.024, 0.23, 2.2, 9.2], "600 K": [0.23, 0.24, 1.9, 9.3], "900 K": [0.94, 0.81, 1.5, 8.8]}, "third": {"300 K": [null, null, null, null], "600 K": [0.11, 0.2, null, null], "900 K": [0.35, 0.41, null, null]}}, "undoped_seebeck_coefficient_microvolt_per_K": {"300 K": 245, "600 K": 149, "900 K": 116}, "undoped_seebeck_coefficient_with_scattering_by_density_of_states_microvolt_per_K": {"300 K": 352, "600 K": 238, "900 K": 192}, "undoped_seebeck_coefficient_by_axis_microvolt_per_K": {"best conducting": {"300 K": 281, "600 K": 167, "900 K": 125}, "second": {"300 K": 359, "600 K": 237, "900 K": 200}, "third": {"300 K": -393, "600 K": -288, "900 K": -235}}, "undoped_conductivity_over_relaxation_time_1e18_per_ohm_m_s": {"300 K": 0.017, "600 K": 0.52, "900 K": 2.0}, "undoped_conductivity_over_relaxation_time_by_axis_1e18_per_ohm_m_s": {"best conducting": {"300 K": 0.039, "600 K": 1.2, "900 K": 4.6}, "second": {"300 K": 0.0081, "600 K": 0.25, "900 K": 0.96}, "third": {"300 K": 0.0036, "600 K": 0.1, "900 K": 0.34}}, "undoped_carriers_of_each_sign_per_cm3": {"300 K": 1.2e+17, "600 K": 4e+18, "900 K": 1.7e+19}, "fermi_level_above_the_conduction_band_bottom_eV": {"300 K": [-0.08, -0.02, 0.08, 0.3], "600 K": [-0.14, -0.09, 0.04, 0.29], "900 K": [-0.16, -0.14, -0.01, 0.26]}, "conductivity_mass_in_electron_masses": {"300 K": [0.69, 0.7, 0.74, 1.2], "600 K": [0.78, 0.78, 0.82, 1.3], "900 K": [0.93, 0.94, 0.98, 1.5]}, "seebeck_mass_in_electron_masses": {"300 K": [0.9, 0.9, 0.94, 0.36], "600 K": [0.95, 0.95, 0.97, 0.66], "900 K": [0.96, 0.96, 0.96, 0.88]}, "highest_power_factor_over_relaxation_time_1e10_W_per_m_K2_s": {"300 K": 5.2, "600 K": 13, "900 K": 18}, "doping_at_that_power_factor_per_cm3": {"300 K": 9e+19, "600 K": 2e+20, "900 K": 3e+20}, "seebeck_coefficient_at_that_power_factor_microvolt_per_K": {"300 K": -124, "600 K": -148, "900 K": -148}, "gap_of_these_bands_eV": 0.25}, "structure": {"cell": {"a": 19.519, "b": 3.905, "c": 7.324, "beta": 102.48}, "sites": [["Cu", "4i", 0.0468, 0, 0.163], ["Cu", "4i", 0.2902, 0, 0.5782], ["Zr", "4i", 0.3624, 0, 0.9624], ["Te", "4i", 0.2528, 0, 0.2208], ["S", "4i", 0.0747, 0, 0.8597], ["S", "4i", 0.4104, 0, 0.6835]], "relaxed_in": "r²SCAN", "starting_structure": "a calculated one from the Open Quantum Materials Database"}, "ground_state": {"method": "r²SCAN", "program": "dft", "energy_above_hull_meV_per_atom": 52, "magnetic_order": "none"}, "notes_on_the_results": {"notes": ["The undoped crystal's own electrons and holes change the coefficient by 10 μV/K or more up to 10¹⁸ per cm³ at 300 K, up to 10¹⁹ at 600 K and up to 10²⁰ at 900 K, and the second set's often at heavier doping and lower temperature too. Those values, of which some even have their sign reversed, hang on the gap, and on giving electrons and holes the same relaxation time. r²SCAN usually makes a gap too narrow. HSE06 gives these bands a gap of 0.65 eV.", "The bands have a gap of 0.25 eV, against a gap of 0.29 eV without spin–orbit coupling.", "Within 0.3 eV of their bottom, the conduction bands have minima at the zone-boundary point k = (0, 0, 0.5) (one valley). Here k is in the reciprocal axes of the conventional cell. Valleys with a barrier of under 15 meV between them count as one. Where two bands cross, the interpolation can make the crossing look like a valley.", "The sums count the calculated bands' states within 1.2 eV of the band edges, with BoltzTraP2's limit on the Fermi function's argument (fd._FD_XMAX) set to 60. For the second set, our script finds the mean squared velocity at each energy in bins of 0.005 meV, on up to eight randomly shifted k-meshes.", "BoltzTraP2 interpolated the bands from 2,625 k-points that symmetry leaves distinct, and misses further points near the edges by about 1 meV. The crystal's lattice planes lie up to 9.5 Å apart, so each k-point near a band edge was put on a line of 16 across the zone, at right angles to those planes. As a check, the sums were repeated with lines of half as many, and with a Fourier series that is smoother from one line to the next, and on a coarser mesh of the interpolated bands, each time with other random shifts. That changes the given tables of Seebeck coefficients and conductivities by 5% or less, with a coefficient's size taken as at least 86 μV/K and at most 500. Any that it changes by over 5%, or doesn't give, is null, as is an axis's coefficient wherever its conductivity is. So is any mass or power factor that rests on one, or itself changes by over 10%, or whose best doping isn't settled."]}, "run_times": {"this_property": ["r²SCAN+SOC single point with band energies, 4 runs (12 atoms, 80 k-points): from 27 s (bands at 94 k-points) to 98 s (bands at 192 k-points) on 16 vCPUs, summing to 4.2 min.", "r²SCAN+SOC single point with band energies, 9 runs (12 atoms, 80 k-points): from 80 s to 4.2 min (both of those: bands at 238 k-points) on 16 vCPUs (Intel Xeon), summing to 24 min.", "BoltzTraP2, band interpolation and Boltzmann transport, 2 runs (12 atoms, 10 bands, 2,625 irreducible k-points): 2.2 min each on 16 vCPUs (AMD EPYC).", "BoltzTraP2, band interpolation and Boltzmann transport, 2 runs (12 atoms, 10 bands): 57 s (1,323 irreducible k-points) and 72 s (2,625 irreducible k-points) on 4 vCPUs (AMD EPYC).", "BoltzTraP2, band interpolation and search for valleys (12 atoms, 10 bands, 490 irreducible k-points): 12 s on 4 vCPUs (AMD EPYC).", "Together these used 8.9 vCPU-hours."]}}